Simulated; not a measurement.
{"formula": "Sc6NiTe2", "space_group": "P-62m", "property": "phonon-limited electrical resistivity", "method": {"name": "An attempt at harmonic phonons and their coupling to the electrons by linear response in r²SCAN, without spin–orbit coupling, and then at the Boltzmann equation, whose result our own script scales to the converged plasma energy", "program": "dft", "known_error": "In our tests it gave 0.35 to 1.6 times the measured resistivities of 37 compounds, and typically 0.85 times."}, "notes": ["The DFT code relaxed the crystal again in r²SCAN, where its volume is the same. Linear response gave its harmonic phonons and their coupling to the electrons, on a mesh that stands for a supercell 11 Å wide. The electrons' smearing of 0.4 eV, with which the phonons were calculated, can hide a weak charge-density wave. For the sums over the Fermi surface, the phonons and their coupling were interpolated onto a much denser mesh.", "Spin fluctuations are left out, and if they are strong here they would add to the resistivity."], "caution": "Some of these results are doubtful; see the notes after them.", "values": {"resistivity_300K_microohm_cm": null}, "structure": {"cell": {"a": 7.75, "c": 3.747}, "sites": [["Sc", "3f", 0.3918, 0, 0], ["Sc", "3g", 0.7632, 0, 0.5], ["Ni", "1a", 0, 0, 0], ["Te", "2d", "1/3", "2/3", 0.5]], "relaxed_in": "r²SCAN", "starting_structure": "a calculated one from the Materials Project"}, "ground_state": {"method": "r²SCAN", "program": "dft", "energy_above_hull_meV_per_atom": 0, "magnetic_order": "ferromagnetic", "kind_of_order_is_decided_in_this_method": false}, "notes_on_the_results": {"notes": ["No value is given. The ground state has moments, which a run in PBEsol didn't keep, and this calculation is of the crystal without them.", "The run's numbers follow all the same. They may be far off.", "By the Boltzmann equation, phonons give a perfect crystal 230 μΩ cm at 300 K, as the inverse of its mean conductivity. It is 519 in the plane of a and b, and 109 along c.", "Carriers, in r²SCAN: a plasma energy of 2.12 eV, 1.24 states per eV per atom at the Fermi level, and a root mean square speed of 0.17 × 10⁶ m/s. The plasma energy is a root mean square over directions. It is 1.37 in the plane of a and b, and 3.12 along c. The density of states is averaged over much less than 0.1 eV, and a mean over that range differs from it.", "Scattering: λ = 1.00, and λ_tr = 0.99 with each collision counted by how much it turns the current. Half of λ_tr comes from phonons under 10.7 meV. The lifetime, by Drude's formula, is 4.73 fs.", "In μΩ cm, the resistivity is 1207 λ_tr over the square of the plasma energy in eV, times 0.97 for how fully 300 K excites the phonons, and times 0.89 for the rest: the current favours the states that scatter least, and the bands change within kT of the Fermi level. With only the temperature and the phonons' excitation changed, as in Ziman's formula, it rises by 0.353% per K at 300 K, and falls to 43 μΩ cm at 77 K, where that formula errs high. Half of the resistivity at 77 K comes from phonons under 9.0 meV.", "The mean free path, weighted by the current, is 1.26 nm. That is so short that a real crystal's resistivity would begin to saturate, below this value. A square wire 8 nm wide along c, the best of three directions at right angles, would have 114 μΩ cm, if its walls scatter every electron diffusely. Wires in other directions may differ: in our two tests on cubic metals, they gave up to 7% more in NiAl, and about twice as much in ReO₃.", "By Drude's formula, the resistivity is scaled from the plasma energy on the Fermi surface's mesh to the converged one. The mean free path isn't scaled, and its change with the mesh isn't given. With an eighth of the points on the mesh for the Fermi surface, the resistivity comes out 4% lower, and changes by up to 7% along single directions, and the wire's differs by 4%. That is usually mostly the coarser mesh's own error, and no error bar. The full mesh's density of states is within 3% of the converged one. The phonons' own mesh wasn't refined. At q = (0, 0, 0.5) and q = (0.5, 0, 0.5) in the reciprocal axes of the cell that is given, where a distortion would double the primitive cell, the phonons are merely interpolated, so an instability there could be missed.", "The remaining notes are on the crystal's structure and ground state.", "The magnetic order is undecided, since the lowest states are too close to rank with confidence. DFT often gives a metal weak moments that the real one lacks, so this one's may not be real."]}, "run_times": {"this_property": ["r²SCAN single point, 2 runs (9 atoms): 8 s (54 k-points) and 29 s (637 k-points) on 4 vCPUs (AMD EPYC).", "r²SCAN relaxation (9 atoms, 250 k-points, 3 steps): 19 s on 4 vCPUs (AMD EPYC).", "r²SCAN DFPT electron–phonon coupling with its ground state, Boltzmann resistivity and Eliashberg equations (9 atoms, 324 k-points, 12-point q-mesh, 6,144-point fine k- and q-mesh): 1.8 h on 60 vCPUs (Intel Xeon).", "Together these used 106 vCPU-hours."]}}